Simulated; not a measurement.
{"formula": "La5YP6", "space_group": "C2/m", "property": "surface energy and work function", "of": {"face": "(0 1 0)", "termination": "La2P2, with LaYP2 at 2.09 Å beneath it as cut"}, "method": {"name": "r²SCAN+rVV10 on a slab", "program": "dft", "known_error": "In our r²SCAN tests, work functions were 0.2 eV too low on average and up to 0.7 (37 faces of 16 crystals), and five elements' mean surface energies within 21% of measurement; compounds' are untested."}, "notes": ["The surface stress is rough: in our test on one face of a metal, it went from 0.8 to 1.9 N/m with the mesh and the thickness.", "The cut breaks 15.8 La–P (3.00 to 3.05 Å) bonds per nm², for the two new faces together.", "The slab is bare and stoichiometric. A learned potential (PET-OMat) chose its cut and starting positions, from which r²SCAN+rVV10 relaxed it. A reconstruction may have been missed, and no other thickness was tried."], "caution": "The crystal's structure or ground state is in some doubt; see the notes after the results.", "structure": {"cell": {"a": 7.336, "b": 12.705, "c": 7.335, "beta": 109.48}, "sites": [["La", "2a", 0, 0, 0], ["La", "4g", 0, 0.3326, 0], ["La", "4h", 0, 0.1664, 0.5], ["Y", "2d", 0, 0.5, 0.5], ["P", "4i", 0.2566, 0, 0.7458], ["P", "8j", 0.2445, 0.3372, 0.7452]], "relaxed_in": "r²SCAN+rVV10", "starting_structure": "a calculated one from the Alexandria database", "slab": {"atoms": 24, "thickness_A": 12.7, "surface_cell": {"a": 7.33, "b": 7.34, "gamma": 70.5}}}, "values": {"surface_energy_J_per_m2": 1.41, "work_function_eV": 3.28, "tensile_surface_stress_averaged_over_directions_N_per_m": 0.9, "outer_atoms_move_out_from_slab_middle_A": {"P": -0.1, "La": -0.14}}, "ground_state": {"method": "r²SCAN+rVV10", "program": "dft", "energy_above_hull_meV_per_atom": 15, "magnetic_order": "none"}, "notes_on_the_results": {"notes": ["The slab has a gap of 0.10 eV, at whose middle the Fermi level is taken.", "The remaining notes are on the crystal's structure and ground state.", "The ground state's bands, in r²SCAN+rVV10, touch or overlap only slightly, and that functional can close a real gap."]}, "run_times": {"this_property": ["The learned potential PET-OMat, first guess at the structure, which DFT may not use (12 atoms): 9 s on 4 vCPUs (AMD EPYC).", "The learned potential PET-OMat, screening and relaxations of candidate slabs, 3 runs (at most 112 atoms): from 25 s (1 face) to 3.6 min (17 faces) on 16 vCPUs, summing to 4.4 min.", "r²SCAN+rVV10 relaxation in a fixed cell, 3 runs (cell with vacuum, 4 steps): from 31 s (24 atoms, 25 k-points) to 63 s (48 atoms, 16 k-points) on 16 vCPUs (AMD EPYC), summing to 2.4 min.", "r²SCAN+rVV10 single point, 6 runs: from 32 s (12 atoms, 660 k-points) to 64 s (12 atoms, 770 k-points) on 16 vCPUs (AMD EPYC), summing to 4.7 min.", "r²SCAN+rVV10 single point with band energies (24 atoms, 64 k-points, bands at 20 k-points, cell with vacuum): 2.2 min on 16 vCPUs (Intel Xeon).", "Together these used 3.6 vCPU-hours.", "These runs were for 3 cuts of its faces together."]}}